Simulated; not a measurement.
{"formula": "Ba2Pd4InBi3", "space_group": "P-4m2", "property": "optical response and colour of a metal", "method": {"name": "r²SCAN+rVV10", "program": "dft", "known_error": "In our tests on 21 metals, its reflectance near 633 nm missed the measured one by 4 percentage points in the median, but by 19 to 28 in copper, TiN and AuAl₂, and in an earlier test by 38 in VN."}, "notes": ["The spectrum is that of independent particles, without local fields or spin–orbit coupling. The free electrons' damping isn't calculated, but taken as 0.1 eV. The transitions between bands are smeared by 0.1 eV, and their lifetimes, which would smooth peaks and dips, are left out.", "A reflectance is a flat surface's at normal incidence, and the colour is that of its mirror reflection in daylight. They and ε are means over polarisations. The film is free-standing and has that mean ε, and the sunlight is AM1.5G. The sphere is far smaller than the wavelength, and a value for a range is a mean over photon energy. The dip is the lowest clear local minimum from 390 to 750 nm, and its place is only rough.", "The lowest plasmon is taken as the first energy at which ε₁ rises through zero with an ε₂ under 2, or under 5 if that zero is sharp. The strongest peak of energy loss can lie far higher. Over 8 eV ε₁ often grazes zero, so the plasmon can be many eV wide, and another zero could have counted. Its energy hasn't been tested against measurement."], "structure": {"cell": {"a": 4.824, "c": 10.955}, "sites": [["Ba", "2g", 0, 0.5, 0.2423], ["Pd", "1a", 0, 0, 0], ["Pd", "1b", 0.5, 0.5, 0], ["Pd", "2g", 0, 0.5, 0.6243], ["In", "1c", 0.5, 0.5, 0.5], ["Bi", "1d", 0, 0, 0.5], ["Bi", "2g", 0, 0.5, 0.8756]], "relaxed_in": "r²SCAN+rVV10", "starting_structure": "a calculated one from the Alexandria database"}, "values": {"unscreened_plasma_energy_of_free_electrons_eV": 3.97, "least_unscreened_plasma_energy_over_polarisations_eV": 2.5, "polarisation_of_plasmon_and_onset": "across c", "lowest_plasmon_eV": 10.82, "interband_onset_eV": null, "reflectance_percent": {"450 nm": 33, "550 nm": 47, "633 nm": 61, "650 nm": 61}, "permittivity_at_633_nm": {"ε1": -6.7, "ε2": 9.0}, "dip_in_reflectance": {"wavelength_nm": 480, "reflectance_percent": 27}, "interband_ε2": {"0.5 eV": 71, "0.75 eV": 40, "1 eV": 21, "1.25 eV": 22, "1.5 eV": 18, "2 eV": 8.1, "3 eV": 8.1, "5 eV": 6.5}, "plasmonic_quality_−ε1/ε2_at_633_nm": 0.74, "colour_CIELAB": {"L*": 74, "a*": 11, "b*": 19, "C*": 22}, "sunlight_absorbed_by_an_opaque_piece_percent": 42, "daylight_through_a_10_nm_film_percent": 53, "width_of_hyperbolic_range_eV": 0.0, "absorption_of_a_small_sphere_in_water_um2_per_um3": {"400 to 700 nm": 28, "700 to 1350 nm": 6.8}, "mean_interband_ε2_from_800_to_2500_nm": 31}, "ground_state": {"method": "r²SCAN+rVV10", "program": "dft", "energy_above_hull_meV_per_atom": 47, "magnetic_order": "none"}, "notes_on_the_results": {"notes": ["The free electrons' plasma energy is 3.97 eV (4.5 across c and 2.5 along c). The plasmon is given for light polarised across c, where the crystal conducts best. That polarisation's ε₁ first rises through zero at 2.41 eV, but with an ε₂ of 5.9 that is too damped to count as a plasmon. The lowest zero that is sharp, or has little loss, is the plasmon at 10.82 eV. By axis, the lowest plasmons are: none under 8 eV (a zero at 2.41 eV is too damped) across c and 2.47 eV along c.", "Up to 8 eV, the mean ε₂ of the transitions between bands has a local peak of 8.1 at 3.0 eV. For light polarised across c, the ε₂ of the transitions between bands is already over 1 at 0.3 eV, the lowest energy that is looked at, so no onset is given. A clear window, in which it stays under 1 just above the plasmon, is looked for only where the plasmon lies under 5 eV.", "At 633 nm, depending on the polarisation, it reflects 58% across c and 66% along c, a contrast of 8 points.", "Between 0.5 and 5 eV, a small sphere of it in water absorbs with its most prominent peak at 2.30 eV, where its cross-section for each volume is 44 μm² per μm³ and ε is −2.4 + 4.0i for the polarisation that absorbs most. By 5 eV that cross-section has risen further, to 62. The sphere's plasmon needs ε₁ near −3.5 and a small ε₂.", "From 6.00 eV to 6.66 eV, ε₁ is negative for one polarisation and positive for another, and that is the widest of several such stretches. But to count as hyperbolic it has to be larger in size than ε₂ in both, and no such range is 0.05 eV wide. Within that stretch it comes nearest at 6.52 eV, where ε is −0.57 + 5.5i across c and 0.97 + 6.2i along c."]}, "run_times": {"this_property": ["r²SCAN+rVV10 single point with independent-particle optics (10 atoms, 256 k-points, 128-point k-mesh for the optics, 179 bands, k·p interpolation between the k-points): 3.0 min on 4 vCPUs (AMD EPYC)."]}}